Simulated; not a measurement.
{"formula": "Y2AgAu2", "space_group": "P4/mbm", "property": "plasma frequency and Fermi velocity", "method": {"name": "r²SCAN", "program": "The DFT code and BoltzTraP2 26.3.1", "known_error": "In our tests on 28 metals, its plasma frequencies missed the measured ones by 13% in the median and were mostly too high, most of all in the magnets Fe and FeSn, at 1.7 and 2.6 times the measured."}, "notes": ["BoltzTraP2 interpolated the bands from 612 irreducible k-points. The sums over the Fermi surface are at 300 K, without spin–orbit coupling. The plasma frequency is Drude's, unscreened. All electrons are taken to have one mean free path λ, which isn't calculated. Correlations that make electrons heavier are left out."], "structure": {"cell": {"a": 7.828, "c": 3.737}, "sites": [["Y", "4g", 0.1684, 0.6684, 0], ["Ag", "2b", 0, 0, 0.5], ["Au", "4h", 0.3688, 0.8688, 0.5]], "relaxed_in": "r²SCAN", "starting_structure": "a calculated one from the Open Quantum Materials Database"}, "values": {"plasma_frequency_eV": 4.24, "rms_fermi_velocity_1e5_m_per_s": 4.88, "resistivity_times_mean_free_path_1e-16_ohm_m2": 14.9, "lowest_plasma_frequency_eV": 4.23, "highest_plasma_frequency_eV": 4.25, "resistivity_times_mean_free_path_along_best_axis_1e-16_ohm_m2": 14.7, "resistivity_times_mean_free_path_along_worst_axis_1e-16_ohm_m2": 15.0}, "ground_state": {"method": "r²SCAN", "program": "dft", "energy_above_hull_meV_per_atom": 26, "magnetic_order": "none"}, "notes_on_the_results": {"notes": ["The plasma frequency is 4.25 eV in the ab plane and 4.23 along c, with a root mean square of 4.24. On their own k-mesh, these sums have 0.66 states per eV and atom at the Fermi level.", "The resistivity times λ is 15.0 × 10⁻¹⁶ Ω m² in the ab plane and 14.7 along c, with a harmonic mean of 14.9."]}, "run_times": {"this_property": ["r²SCAN single point with band energies (10 atoms, 192 k-points, bands at 48 k-points): 38 s on 4 vCPUs (Intel Xeon).", "r²SCAN single point with band energies, 6 runs (10 atoms, 192 k-points): from 12 s (bands at 100 k-points) to 36 s (bands at 612 k-points) on 16 vCPUs (Intel Xeon), summing to 2.2 min.", "BoltzTraP2, band interpolation and Boltzmann transport, 4 runs (10 atoms, 8 bands): from 5 s (48 irreducible k-points) to 9 s (612 irreducible k-points) on 4 vCPUs (AMD EPYC), summing to 27 s.", "Together these used 39 vCPU-minutes."]}}